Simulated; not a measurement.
{"formula": "Nb6PdPt", "space_group": "Pm-3", "property": "orbital make-up of the electronic states", "method": {"name": "r²SCAN, with Löwdin's projections of the states", "program": "our DFT code", "known_error": "In our tests on 61 crystals, our DFT code and VASP agreed within 0.05 eV on a centre and 1 point on a share nine times in ten, but another choice of orbitals often changes a share by 10 to 60% of itself, and typically moves a centre by 0.1 eV, or by 0.3 for an early metal's d and 0.7 for a metal's p."}, "notes": ["Our DFT code projects the states on free atoms' orbitals, made orthogonal by Löwdin's method, and our own script averages over energy, so counts and shares are approximate.", "A shell's centre is the mean energy of the middle 80% of its filled states, over all its element's atoms, and its marks are the means around their 10% and 90% points. Its count includes its share of the bonds, so a formally empty shell has one too.", "Energies are from the Fermi level, and states are counted down to −12 eV, or −17 for Nb 4d. A shell may have gaps between its marks, so its centre is a mean and needn't be a level. Weight in a distant band can pull a mark far out, and the centre too.", "Densities of states are of both spins, and are converged to about 5%, except beside narrow peaks and in dips. Those at the Fermi level are averaged over about 0.1 eV, so beside a steep edge they take in its tail.", "The rest of the states lies in shells that aren't named, such as most elements' outer s, or in no orbital, as between the atoms. Most metals' empty p shells aren't projected on, so their neighbours' counts and shares take in part of that weight.", "These states are calculated without spin–orbit coupling, which would split Pt 5d."], "structure": {"cell": {"a": 5.173}, "sites": [["Nb", "6f", 0.2514, 0, 0.5], ["Pd", "1a", 0, 0, 0], ["Pt", "1b", 0.5, 0.5, 0.5]], "relaxed_in": "r²SCAN", "starting_structure": "a calculated one from the Materials Project"}, "values": {"filled_shells": {"Nb 4d": {"electrons_per_atom": 4.2, "centre_eV": -2.27, "lower_mark_eV": -4.8, "upper_mark_eV": -0.6}, "Pd 4d": {"electrons_per_atom": 9.0, "centre_eV": -3.99, "lower_mark_eV": -4.8, "upper_mark_eV": -2.0}, "Pt 5d": {"electrons_per_atom": 8.7, "centre_eV": -4.45, "lower_mark_eV": -5.2, "upper_mark_eV": -2.3}}, "states_at_the_fermi_level_per_eV_per_atom": 1.06, "mean_states_per_eV_per_atom_in_ranges_from_the_fermi_level": {"−1.5 to 0 eV": 0.88, "−0.3 to 0 eV": 0.79, "0 to 0.3 eV": 1.43, "0 to 1.5 eV": 0.87}, "shares_at_the_fermi_level_percent": {"Nb 4d": 82, "Pd 4d": 6, "Pt 5d": 6, "the rest": 6}, "states_at_the_fermi_level_per_eV_per_atom_of_its_element": {"Nb 4d": 1.15, "Pd 4d": 0.52, "Pt 5d": 0.5}}, "ground_state": {"method": "r²SCAN", "program": "our DFT code", "energy_above_hull_meV_per_atom": 24, "magnetic_order": "none"}, "notes_on_the_results": {"notes": ["Within 1.5 eV of the Fermi level the density of states, per eV and atom and averaged over about 0.1 eV, is highest (1.53) at +0.15 eV. It stays above half of that from −0.18 to +0.83 eV. Within 1.5 eV of the Fermi level it is lowest (0.41) at +1.25 eV."]}, "run_times": {"this_property": ["Our DFT code, r²SCAN single point with density of states (8 atoms, 7×7×7 k-mesh, 13×13×13 k-mesh for the density of states): 34 s on 4 vCPUs (AMD EPYC)."]}}